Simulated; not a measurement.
{"formula": "NaFe3O5", "space_group": "Pnnm", "property": "altermagnetism and spin splitting", "method": {"name": "r²SCAN+U (U = 2.5 eV on Fe)", "program": "dft", "known_error": "Its classing of a given order agreed with a second analysis for all 137 antiferromagnets in our tests, and r²SCAN overstated the largest splitting by 40% in the one metal that we set against photoemission (Yang et al., arXiv:2405.12575)."}, "notes": ["These values belong to the calculated collinear order, which may well not be the real one, and another order would have others.", "In the calculated order, spins are parallel out to 3.01 Å, and opposed in all of the Fe2–Fe3 pairs at 3.12 Å and in none of the Fe3–Fe4 pairs at 3.25 Å. An element's sites are numbered as they come in the structure. The real crystal's pattern can be another.", "The remaining notes are on the crystal's structure and ground state.", "In our tests on oxides, the gap in r²SCAN with a U missed measured ones by 0.5 eV on average, and was about as often too wide as too narrow.", "r²SCAN+U can choose the wrong magnetic order, or give one to a crystal that really has none."], "caution": "The crystal's structure or ground state is in some doubt; see the notes after the results.", "structure": {"cell": {"a": 10.299, "b": 12.552, "c": 3.015}, "sites": [["Na", "4g", 0.0205, 0.2381, 0], ["Fe", "2a", 0, 0, 0], ["Fe", "2d", 0, 0.5, 0.5], ["Fe", "4g", 0.2213, 0.6194, 0], ["Fe", "4g", 0.2612, 0.3628, 0], ["O", "4g", 0.1269, 0.4632, 0], ["O", "4g", 0.1641, 0.0797, 0], ["O", "4g", 0.2748, 0.7739, 0], ["O", "4g", 0.4118, 0.141, 0], ["O", "4g", 0.4328, 0.4029, 0]], "relaxed_in": "r²SCAN+U (U = 2.5 eV on Fe)", "starting_structure": "a calculated one from the Materials Project"}, "values": {"is_altermagnet": true, "largest_spin_moment_within_a_sphere_μB": 3.94, "wave_type": "d", "mean_splitting_in_the_top_1_eV_of_filled_states_eV": 0.004, "mean_splitting_in_the_bottom_1_eV_of_empty_states_eV": 0.002, "largest_splitting_in_those_filled_states_eV": 0.044, "is_clearly_below_other_sorts_of_order": null, "best_other_order_less_best_altermagnet_meV_per_magnetic_atom": 19}, "ground_state": {"method": "r²SCAN+U", "program": "dft", "energy_above_hull_meV_per_atom": 17, "magnetic_order": "antiferromagnetic"}, "notes_on_the_results": {"notes": ["It is an altermagnet, of d-wave type. No translation or inversion takes one spin's atoms to the other's, but a twofold screw rotation does. So the two spins' bands are split, with a sign that changes across two surfaces through Γ. Of the orders that were searched, the best that isn't an altermagnet lies 35 meV per Fe higher. An order that alternates from cell to cell is no altermagnet. For each of the 7 distinct ways to double the cell, the one that is most like this order was also run, with no atom moved from this order's own relaxed structure. The lowest of those, which alternates across the (010) planes, lies 19 meV per Fe higher. The energy that is given for the best other order counts the lowest of the doubled cells too.", "The splittings leave out spin–orbit coupling, and are between each band and the same band of the other spin at its k-point. A mean splitting is over a mesh of 251 k-points that is skewed to keep off the planes where symmetry allows no splitting. The largest splitting found in the top 1 eV of the filled states is 0.044 eV, between −1.04 and −1.00 eV from the valence top, at a point near k = (0.25, 0.17, 0.46). Bands are paired in order of energy, which understates a splitting where they cross. Here k is in the reciprocal axes of the conventional cell.", "The remaining notes are on the crystal's structure and ground state.", "The crystal's relaxation moved far from the starting structure."]}, "run_times": {"this_property": ["r²SCAN+U single point with band energies (36 atoms, 108 k-points, bands at 125 k-points, spin-polarised): 90 s on 16 vCPUs (AMD EPYC).", "r²SCAN+U single point, 8 runs (spin-polarised): from 30 s (36 atoms, 80 k-points) to 2.3 min (72 atoms, 40 k-points) on 16 vCPUs (AMD EPYC), summing to 13 min.", "Together these used 3.8 vCPU-hours."]}}